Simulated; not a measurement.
{"material": "amorphous As₃₂Ga₁₅Se₅₃", "family": "chalcogenide glasses", "design": {"Ge": 0, "As": 32, "Sb": 0, "Si": 0, "Ga": 15, "chalcogens": {"Se": 100}}, "nominal_atomic_percent": {"As": 32, "Ga": 15, "Se": 53.0}, "method": "A learned potential (a NEP fitted to r²SCAN-D3) cooled 16 melts of about 400 atoms from 1400 K at 0.5 K/ps in LAMMPS. The melts were cooled under 0.1 GPa, which was then released. The densities and neighbours are the potential's, at 300 K, over the 16 that stayed amorphous. The mean coordination counts an atom's neighbours, which lie within 1.18 times the sum of the covalent radii. The neighbours are counted in the same way. The rest are means over small cells, which the potential quenched faster. r²SCAN-D3 in the DFT code relaxed the atoms without spin, in a cell whose volume the potential had set, and HSE06 was run on the result. A gap lies between a cell's highest filled and lowest empty levels at Γ. The gap without tail states leaves about four orbitals per hundred atoms out of each band. The formation energy is from the elements' crystals, with no correction. The quench is many orders of magnitude faster than any real melt's, and the glass has no hydrogen or pores, so a deposited film may be denser or lighter. This composition may crystallise or unmix when it is really melted. In tests r²SCAN-D3 lowered the potential's resting cells by 20 to 75 meV/atom, so the potential's structures are approximate.", "check_against_measurements": {"summary": "This method's density was compared with 44 bulk chalcogenide glasses. It was 5% low on average and 12% low at worst, and a change between any two was off by 4.4% (root mean square). Between like glasses of one series it did no better than keeping the volume of an atom constant. The error follows the composition, for a reason that is unchecked. Ge–As–Se glasses with at most 25% Ge and at least 60% Se were 6 to 10% too light and GeS₂ 12%, while selenides with 33 to 40% Ge were within 2%, glasses with Ga within about 3%, and tellurides 0 to 5% too light. The number density is the same quantity over the known mean mass, so it has the same errors. No deposited film was compared, and nor was any gap, formation energy or coordination number.", "properties": {"density": {"bar": "met", "least_change_taken_as_resolved": "13%"}, "number density": {"bar": "met", "least_change_taken_as_resolved": "13%"}}}, "density_g_per_cm3": {"mean": 4.479, "standard_error": 0.009}, "atoms_per_nm3": {"mean": 35.357, "standard_error": 0.072}, "mean_coordination": {"mean": 2.733, "standard_error": 0.004}, "formation_energy_ev_per_atom": {"mean": -0.215, "standard_error": 0.002}, "r2scan_gap_ev": {"mean": 0.973, "standard_error": 0.089}, "r2scan_gap_without_tail_states_ev": {"mean": 1.609, "standard_error": 0.043}, "hse06_gap_ev": {"mean": 1.395, "standard_error": 0.098}, "hse06_gap_without_tail_states_ev": {"mean": 2.099, "standard_error": 0.045}, "each_glass_density_g_per_cm3": [4.425, 4.559, 4.479, 4.476, 4.495, 4.47, 4.518, 4.452, 4.442, 4.523, 4.489, 4.462, 4.497, 4.452, 4.425, 4.499], "neighbours": {"As": {"As": {"number": 1.212, "distance_angstrom": 2.526}, "Ga": {"number": 0.021, "distance_angstrom": 2.511}, "Se": {"number": 1.782, "distance_angstrom": 2.433}}, "Ga": {"As": {"number": 0.045, "distance_angstrom": 2.511}, "Ga": {"number": 0.004, "distance_angstrom": 2.841}, "Se": {"number": 3.954, "distance_angstrom": 2.439}}, "Se": {"As": {"number": 1.076, "distance_angstrom": 2.433}, "Ga": {"number": 1.119, "distance_angstrom": 2.439}, "Se": {"number": 0.009, "distance_angstrom": 2.407}}}, "small_cells": {"asked": 6, "relaxed": 6, "with_hse06": 6, "whose_relaxation_ended_early": 0, "with_crystalline_order": 0}, "run_times": ["a learned potential's quench at 0.5 K/ps in LAMMPS, 4 melts to a run, 4 runs (400 atoms): 7,594 to 7,776 s each on 4 vCPUs (AMD EPYC).", "a learned potential's quench of 6 small cells in LAMMPS (81 atoms): 221 s on 4 vCPUs (AMD EPYC).", "r²SCAN-D3 relaxation, 6 runs (81 atoms): 70 to 388 s each on 16 vCPUs (AMD EPYC, Intel Xeon).", "r²SCAN-D3 single point, 6 runs (81 atoms): 8 to 23 s each on 16 vCPUs (AMD EPYC, Intel Xeon).", "HSE06 single point, 6 runs (81 atoms): 28 to 56 s each on 16 vCPUs (AMD EPYC, Intel Xeon)."]}